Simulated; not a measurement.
{"formula": "Ba3Co(CN)3", "space_group": "P6_3/m", "property": "phonon spectrum", "method": {"name": "harmonic phonons by finite displacements in r²SCAN", "program": "The DFT code for the forces and phonopy 4.13 for the interpolation, with our own scripts for the force constants and sums", "known_error": "In our tests of r²SCAN on insulators without moments, the highest optical frequency at Γ, without any longitudinal shift, was typically 1.3% from the measured one (91 crystals) and the entropy at 298 K 1.2% (62), with nine in ten within about 6 and 4%, but one soft polar mode was 30% too low."}, "notes": ["The force constants are from frozen waves at 4 distinct wavevectors, on a superlattice that is at least 11 Å across.", "The LO–TO splitting is from Born charges and ε∞ found by perturbation theory with r²SCAN.", "The sums over the modes are given whether or not the crystal survives to each temperature, and leave out anharmonicity and thermal expansion.", "An instability between the calculated wavevectors could be missed, as could a weak one to a uniform strain.", "The Debye temperature is that of a Debye spectrum with the same mean frequency, and can lie far from the usual one, which rests on the sound waves.", "The dispersion's lines are in the reciprocal axes of the conventional cell, and run from Γ up to the wave that doubles the primitive cell. A point with * is interpolated, which is least sure for the lowest branches, and can make a real mode imaginary. At ζ = 0 the longitudinal modes have their shift for that direction."], "structure": {"cell": {"a": 9.069, "c": 5.775}, "sites": [["Ba", "6h", 0.3775, 0.0691, 0.25], ["Co", "2c", "1/3", "2/3", 0.25], ["C", "6h", 0.156, 0.6941, 0.25], ["N", "6h", 0.0317, 0.7155, 0.25]], "relaxed_in": "r²SCAN", "starting_structure": "a calculated one from the Materials Project"}, "values": {"has_imaginary_modes": false, "highest_frequency_cm-1": 1755, "optical_frequencies_at_gamma_cm-1": [61, 61, 61, 64, 64, 73, 73, 74, 74, 79, 81, 81, 86, 91, 113, 126, 128, 130, 130, 145, 145, 154, 179, 179, 179, 181, 181, 219, 219, 223, 223, 226, 230, 427, 429, 515, 515, 516, 516, 532, 533, 580, 580, 582, 582, 603, 604, 616, 616, 618, 618, 1661, 1661, 1686, 1686, 1741, 1755], "frequencies_at_zone_boundary_cm-1": {"M": [35, 37, 42, 49, 60, 61, 66, 70, 73, 74, 74, 80, 84, 87, 97, 101, 105, 114, 126, 126, 127, 131, 136, 153, 158, 160, 182, 182, 201, 219, 219, 220, 224, 224, 227, 228, 428, 428, 514, 514, 517, 518, 535, 535, 579, 581, 584, 587, 603, 603, 614, 615, 616, 617, 1662, 1663, 1696, 1718, 1749, 1751], "A": [50, 50, 50, 50, 69, 69, 71, 71, 71, 71, 96, 96, 105, 105, 105, 105, 116, 116, 132, 132, 136, 136, 136, 136, 170, 170, 174, 174, 174, 174, 244, 244, 244, 244, 256, 256, 427, 427, 511, 511, 511, 511, 532, 532, 580, 580, 580, 580, 616, 616, 616, 616, 618, 618, 1663, 1663, 1663, 1663, 1743, 1743], "L": [56, 56, 62, 62, 64, 64, 77, 77, 90, 90, 92, 92, 104, 104, 105, 105, 117, 117, 127, 127, 133, 133, 136, 136, 161, 161, 179, 179, 190, 190, 245, 245, 249, 249, 251, 251, 427, 427, 511, 511, 512, 512, 534, 534, 580, 580, 581, 581, 614, 614, 615, 615, 617, 617, 1666, 1666, 1674, 1674, 1741, 1741]}, "dispersion_cm-1": {"(ζ, 0, 0)": {"ζ = 0": [0, 0, 0, 61, 61, 61, 64, 64, 73, 73, 74, 74, 79, 81, 81, 86, 91, 113, 126, 128, 130, 130, 145, 154, 164, 179, 179, 179, 181, 219, 219, 223, 223, 226, 230, 230, 427, 429, 515, 515, 516, 516, 532, 533, 580, 580, 582, 589, 603, 604, 616, 616, 618, 618, 1661, 1661, 1686, 1735, 1741, 1755], "ζ = 1/4*": [20, 20, 45, 53, 56, 62, 63, 67, 74, 74, 77, 79, 79, 87, 88, 91, 96, 112, 126, 127, 127, 131, 142, 156, 159, 168, 180, 182, 191, 219, 220, 223, 224, 226, 226, 229, 427, 429, 514, 514, 516, 517, 534, 534, 579, 580, 582, 588, 603, 604, 614, 615, 618, 619, 1661, 1662, 1689, 1728, 1743, 1755], "ζ = 1/2": [35, 37, 42, 49, 60, 61, 66, 70, 73, 74, 74, 80, 84, 87, 97, 101, 105, 114, 126, 126, 127, 131, 136, 153, 158, 160, 182, 182, 201, 219, 219, 220, 224, 224, 227, 228, 428, 428, 514, 514, 517, 518, 535, 535, 579, 581, 584, 587, 603, 603, 614, 615, 616, 617, 1662, 1663, 1696, 1718, 1749, 1751]}, "(ζ, ζ, 0)": {"ζ = 0": [0, 0, 0, 61, 61, 61, 64, 64, 73, 73, 74, 74, 79, 81, 81, 86, 91, 113, 126, 128, 130, 130, 145, 154, 164, 179, 179, 179, 181, 219, 219, 223, 223, 226, 230, 230, 427, 429, 515, 515, 516, 516, 532, 533, 580, 580, 582, 589, 603, 604, 616, 616, 618, 618, 1661, 1661, 1686, 1735, 1741, 1755], "ζ = 1/3*": [45, 45, 45, 45, 47, 54, 70, 72, 72, 72, 81, 81, 86, 90, 90, 101, 110, 110, 126, 126, 132, 132, 133, 153, 158, 158, 178, 193, 207, 207, 219, 222, 222, 225, 227, 227, 428, 428, 513, 516, 516, 518, 536, 536, 578, 583, 583, 586, 603, 603, 614, 614, 614, 619, 1661, 1681, 1681, 1717, 1751, 1751], "ζ = 1/2": [35, 37, 42, 49, 60, 61, 66, 70, 73, 74, 74, 80, 84, 87, 97, 101, 105, 114, 126, 126, 127, 131, 136, 153, 158, 160, 182, 182, 201, 219, 219, 220, 224, 224, 227, 228, 428, 428, 514, 514, 517, 518, 535, 535, 579, 581, 584, 587, 603, 603, 614, 615, 616, 617, 1662, 1663, 1696, 1718, 1749, 1751]}, "(0, 0, ζ)": {"ζ = 0": [0, 0, 0, 61, 61, 61, 64, 64, 73, 73, 74, 74, 79, 81, 81, 86, 91, 113, 128, 130, 130, 145, 145, 149, 154, 179, 179, 179, 181, 181, 219, 219, 223, 223, 230, 272, 427, 429, 515, 515, 516, 516, 532, 533, 580, 580, 582, 582, 604, 616, 616, 618, 618, 618, 1661, 1661, 1686, 1686, 1741, 1755], "ζ = 1/4*": [27, 27, 58, 58, 63, 70, 70, 70, 75, 75, 76, 90, 90, 94, 94, 94, 101, 112, 127, 130, 130, 142, 142, 144, 160, 176, 176, 177, 177, 177, 231, 231, 234, 234, 239, 268, 427, 428, 513, 513, 514, 514, 532, 533, 579, 579, 581, 581, 609, 616, 616, 617, 617, 619, 1660, 1660, 1677, 1677, 1740, 1750], "ζ = 1/2": [50, 50, 50, 50, 69, 69, 71, 71, 71, 71, 96, 96, 105, 105, 105, 105, 116, 116, 132, 132, 136, 136, 136, 136, 170, 170, 174, 174, 174, 174, 244, 244, 244, 244, 256, 256, 427, 427, 511, 511, 511, 511, 532, 532, 580, 580, 580, 580, 616, 616, 616, 616, 618, 618, 1663, 1663, 1663, 1663, 1743, 1743]}}, "density_of_states": {"bin_width_cm-1": 100, "percent_of_modes": [25, 25, 11, 0, 3, 17, 10, 0, 0, 0, 0, 0, 0, 0, 0, 0, 6, 4]}, "mean_frequency_cm-1": 415, "mean_frequency_by_element_cm-1": {"Ba": 89, "Co": 273, "C": 716, "N": 487}, "debye_temperature_of_the_mean_frequency_K": 796, "widest_gap_cm-1": 1041, "branch_groups": [{"branches": 36, "range_cm-1": [0, 272], "kinetic_energy_percent": {"Ba": 50, "N": 31, "Co": 12}}, {"branches": 2, "range_cm-1": [427, 429], "kinetic_energy_percent": {"C": 88, "N": 11}}, {"branches": 4, "range_cm-1": [510, 518], "kinetic_energy_percent": {"C": 82, "N": 18}}, {"branches": 2, "range_cm-1": [532, 537], "kinetic_energy_percent": {"N": 59, "C": 41}}, {"branches": 4, "range_cm-1": [578, 589], "kinetic_energy_percent": {"C": 86, "N": 13}}, {"branches": 6, "range_cm-1": [603, 619], "kinetic_energy_percent": {"C": 43, "Co": 29, "N": 28}}, {"branches": 6, "range_cm-1": [1660, 1755], "kinetic_energy_percent": {"C": 59, "N": 41}}], "zero_point_energy_meV_per_atom": 77.1, "vibrational_free_energy_meV_per_atom": {"50 K": 77, "100 K": 73, "200 K": 58, "298 K": 35, "600 K": -71, "1000 K": -265}, "vibrational_entropy_J_per_K_mol_atoms": {"50 K": 3.6, "100 K": 9.7, "200 K": 19.2, "298 K": 26.1, "600 K": 40.4, "1000 K": 52.1}, "isochoric_heat_capacity_J_per_K_mol_atoms": {"50 K": 6.3, "100 K": 11.3, "200 K": 16.1, "298 K": 18.7, "600 K": 22.0, "1000 K": 23.6}, "isochoric_specific_heat_at_298_K_J_per_g_K": 0.34, "mean_on_site_force_constant_N_per_m": {"Ba": 79, "Co": 434, "C": 544, "N": 409}, "rms_displacement_along_one_axis_at_298_K_Å": {"Ba": 0.106, "Co": 0.094, "C": 0.099, "N": 0.126}, "rms_displacement_along_one_axis_at_0_K_Å": {"Ba": 0.04, "Co": 0.043, "C": 0.058, "N": 0.071}, "rms_displacement_by_axis_at_298_K_Å": {"Ba": {"c": 0.094, "perpendicular to c": 0.112}, "Co": {"c": 0.099, "perpendicular to c": 0.091}, "C": {"c": 0.098, "perpendicular to c": 0.099}, "N": {"c": 0.117, "perpendicular to c": 0.13}}}, "measured": ["Measured: highest zone-centre phonon 1696 cm⁻¹ (Raman)."], "ground_state": {"method": "r²SCAN", "program": "dft", "energy_above_hull_meV_per_atom": 0, "magnetic_order": "none"}, "notes_on_the_results": {"notes": ["The optical frequencies at Γ are without the shift of the longitudinal modes, which takes none above the highest.", "The zone's boundary is listed only where a wave doubles the cell. The softest mode there has 85% of its kinetic energy on Ba, and moves the atoms mostly perpendicular to c. Ba moves furthest.", "The remaining notes are on the crystal's structure and ground state.", "At its size, the gap in r²SCAN is typically 20 to 40% too narrow, by our tests, and can be under half the real one."]}, "run_times": {"this_property": ["r²SCAN single point, 56 runs: from 17 s (20 atoms, 288 k-points) to 2.7 min (40 atoms, 144 k-points) on 16 vCPUs, summing to 90 min.", "r²SCAN DFPT permittivity and Born charges with their ground state (20 atoms, 96 k-points, further k-points of its own for the field's response): 2.2 min on 4 vCPUs (Intel Xeon 6975P-C).", "phonopy, phonon spectrum and thermal properties from given force constants (20 atoms): 4 s on 4 vCPUs (AMD EPYC).", "phonopy, phonon density of states from given force constants (20 atoms): 2 s on 4 vCPUs (AMD EPYC).", "phonopy, phonon dispersion from given force constants (20 atoms): 2 s on 4 vCPUs (AMD EPYC).", "Together these used 24 vCPU-hours."]}}